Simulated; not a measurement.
{"formula": "YCoB", "space_group": "P4/nmm", "property": "optical response and colour of a metal", "method": {"name": "r²SCAN+rVV10", "program": "dft", "known_error": "In our tests on 21 metals, its reflectance near 633 nm missed the measured one by 4 percentage points in the median, but by 19 to 28 in copper, TiN and AuAl₂, and in an earlier test by 38 in VN."}, "notes": ["The spectrum is that of independent particles, without local fields or spin–orbit coupling. The free electrons' damping isn't calculated, but taken as 0.1 eV. The transitions between bands are smeared by 0.1 eV, and their lifetimes, which would smooth peaks and dips, are left out.", "A reflectance is a flat surface's at normal incidence, and the colour is that of its mirror reflection in daylight. They and ε are means over polarisations. The film is free-standing and has that mean ε, and the sunlight is AM1.5G. The sphere is far smaller than the wavelength, and a value for a range is a mean over photon energy.", "Local fields would change ε most for light polarised perpendicular to its layers.", "The lowest plasmon is taken as the first energy at which ε₁ rises through zero with an ε₂ under 2, or under 5 if that zero is sharp. The strongest peak of energy loss can lie far higher."], "values": {"unscreened_plasma_energy_of_free_electrons_eV": 3.9, "least_unscreened_plasma_energy_over_polarisations_eV": 3.74, "polarisation_of_plasmon_and_onset": "along c", "lowest_plasmon_eV": 7.78, "interband_onset_eV": null, "reflectance_percent": {"450 nm": 45, "550 nm": 47, "633 nm": 48, "650 nm": 49}, "permittivity_at_633_nm": {"ε1": 1.5, "ε2": 13}, "interband_ε2": {"0.5 eV": 14, "0.75 eV": 18, "1 eV": 19, "1.25 eV": 25, "1.5 eV": 19, "2 eV": 13, "3 eV": 7.3, "5 eV": 6.6}, "colour_CIELAB": {"L*": 74, "a*": -1, "b*": 3, "C*": 3}, "sunlight_absorbed_by_an_opaque_piece_percent": 49, "daylight_through_a_10_nm_film_percent": 33, "width_of_hyperbolic_range_eV": 0.0, "absorption_of_a_small_sphere_in_water_um2_per_um3": {"400 to 700 nm": 23, "700 to 1350 nm": 6.3}, "mean_interband_ε2_from_800_to_2500_nm": 20}, "structure": {"origin_choice": 2, "cell": {"a": 3.514, "c": 7.585}, "sites": [["Y", "2c", 0.25, 0.25, 0.2992], ["Co", "2a", 0.75, 0.25, 0], ["B", "2c", 0.25, 0.25, 0.8752]], "relaxed_in": "r²SCAN+rVV10", "starting_structure": "a calculated one from the Alexandria database"}, "ground_state": {"method": "r²SCAN+rVV10", "program": "dft", "energy_above_hull_meV_per_atom": 0, "magnetic_order": "none"}, "notes_on_the_results": {"notes": ["The free electrons' plasma energy is 3.90 eV (3.7 across c and 4.2 along c). The plasmon is given for light polarised along c, where the crystal conducts best. That polarisation's ε₁ first rises through zero at 0.96 eV, but with an ε₂ of 22 that is too damped to count as a plasmon. The lowest zero that is sharp, or has little loss, is the plasmon at 7.78 eV. By axis, the lowest plasmons are: none under 8 eV (a zero at 0.69 eV is too damped) across c and 7.78 eV (a zero at 0.96 eV is too damped) along c.", "Up to 8 eV, the mean ε₂ of the transitions between bands has local peaks of 25 at 1.3 eV, 9.4 at 3.8 eV and 7.1 at 6.8 eV. For light polarised along c, the ε₂ of the transitions between bands is already over 1 at 0.3 eV, the lowest energy that is looked at, so no onset is given. A clear window, in which it stays under 1 just above the plasmon, is looked for only where the plasmon lies under 5 eV.", "At 633 nm, by axis, ε is 4.8 + 15i across c and −5.1 + 9.4i along c. Depending on the polarisation, it reflects 44% across c and 55% along c, a contrast of 11 points.", "Between 0.5 and 5 eV, a small sphere of it in water absorbs with its most prominent peak at 3.05 eV, where its cross-section for each volume is 32 μm² per μm³ and ε is −1.6 + 8.9i for the polarisation that absorbs most. By 5 eV that cross-section has risen further, to 70. The sphere's plasmon needs ε₁ near −3.5 and a small ε₂.", "From 3.84 eV to 5.41 eV, ε₁ is negative for one polarisation and positive for another, and that is the widest of several such stretches. But to count as hyperbolic it has to be larger in size than ε₂ in both, and no such range is 0.05 eV wide. Within that stretch it comes nearest at 4.80 eV, where ε is −2.2 + 6.1i across c and 6.0 + 7.4i along c."]}, "run_times": {"this_property": ["r²SCAN+rVV10 single point with independent-particle optics (6 atoms, 576 k-points, 81 bands, k·p interpolation between the k-points): 47 s on 4 vCPUs (AMD EPYC)."]}}